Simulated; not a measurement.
{"formula": "ScAlN2", "space_group": "Pmc2_1", "property": "Bader charges", "method": {"name": "r²SCAN, with Bader's analysis of the density", "program": "our DFT code", "known_error": "In our tests on over 100 crystals, our DFT code's and VASP's mean charges of an element differed by 0.01 e in the median, and by about 0.3 e at most, in perchlorates, where our DFT code's match a calculation with all the electrons."}, "notes": ["A Bader charge is not an oxidation state: in a salt it's usually smaller, and in an alloy it also counts how the atoms share the space.", "Our own script averages the atoms' charges, and gives any maximum of the density on a bond between two like atoms of a non-metal or metalloid to those atoms.", "The remaining notes are on the crystal's structure and ground state.", "The gap in r²SCAN is typically 20 to 30% too narrow, by our tests."], "values": {"mean_charges_e": {"Sc": 1.89, "Al": 2.48, "N": -2.18}, "mean_basin_volumes_Å3": {"Sc": 9.5, "Al": 4.0, "N": 17.5}}, "structure": {"cell": {"a": 3.323, "b": 5.904, "c": 4.952}, "sites": [["Sc", "2a", 0, 0.1755, 0], ["Al", "2b", 0.5, 0.3403, 0.4814], ["N", "2a", 0, 0.1831, 0.5643], ["N", "2b", 0.5, 0.3594, 0.1015]], "relaxed_in": "r²SCAN", "starting_structure": "an ordered model of a disordered alloy, made by putting other elements into a structure from the Materials Project or the Crystallography Open Database and relaxing it with the learned potential PET-OMat"}, "ground_state": {"method": "r²SCAN", "program": "our DFT code", "energy_above_hull_meV_per_atom": 197, "magnetic_order": "none"}, "notes_on_the_results": {"notes": ["The remaining notes are on the crystal's structure and ground state.", "Another structure of this formula, one from the Materials Project in space group Pna2_1, lies 20 meV per atom below the crystal."]}, "run_times": {"this_property": ["Our DFT code, r²SCAN single point with Bader charges (8 atoms, 400 k-points): 14 s on 4 vCPUs (AMD EPYC)."]}}